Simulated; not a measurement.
{"step": "Zr(CH3)Cp2Cl* + H* → ZrCp2Cl* + CH4*", "abbreviations": {"Cp": "cyclopentadienyl, C5H5"}, "face": "D0₂₃-ZrAl₃(110)", "about": "Part of a network of reactions for the thermal atomic layer deposition of ZrAl3 on itself. The slab was cut from the crystal at rev-vdW-DF2's lattice (a = 4.007, c = 17.296 Å), and is 8.6 Å thick, with its lowest 57% of atoms held and Al outermost. In rev-vdW-DF2 it had the lowest surface energy of 26 endings of 5 low-index faces that aren't polar, each in its smallest cell, at chemical potentials midway between those of the film's equilibria with its two neighbouring solids. In rev-vdW-DF2's tests of this slab with Cl, CO and an adatom, a finer k-mesh than the energies' moved an energy of adsorption by up to 0.03 eV (1.9%), a wider cell (where the site was the same) by 0.01 eV (0.7%), and more held layers by 0.05 eV (3.6%), where the percentages are of those energies' mean size. The film is taken to be this form of the crystal, though it may grow in another, or be amorphous.", "method": "Plane-wave PAW DFT in our DFT code. rev-vdW-DF2 made the structures and vibrations, from starts that learned potentials proposed, and r²SCAN+rVV10, optB88-vdW and RPBE are single points on those structures. optB88-vdW is close kin to rev-vdW-DF2, so their agreement shows little, and RPBE has no dispersion, so it binds large fragments too weakly. A star marks what is adsorbed. Each fragment is alone in its cell on a clean face, where a film that grows is crowded and rough. Energies are electronic, with no zero-point energy unless they say so. The slab is Al110Zr30, with its lowest 80 atoms held, in a cell of 2.45 nm² by 30 Å, with a dipole correction. Its k-mesh is 2×2 shifted for structures and 2×2 shifted for energies, which are extrapolated from a Gaussian smearing of 0.2 eV. Each energy had a search for lower electronic states. rev-vdW-DF2's also tested for a magnet, and the other methods have spin only where it found one. Wavenumbers are with the slab held still, so by the reduced mass the stretch of a bond to one of its atoms is too low, by up to about half where that atom is much the lighter. Reactants and products are each at their lowest found, and apart, from runs that aren't among those timed here. Atoms count as bonded within 1.22 times the sum of their covalent radii plus 0.1 Å, and hollows of different stacking aren't told apart.", "search": "The learned potential PET-MAD began 36 scans and 80 guesses with the bonds half made, and refined the lowest, which it also tried at 24 other places. Another learned potential climbed from 32 copies of the lowest tops. DFT tried 3 of the lowest paths, and a lower one may exist. Moves between sites and conformers are taken to be faster than the step. One calculator jumped between all these structures, which is the likely cause of any warning on its trajectory's energy.", "known_errors": ["Against 15 barriers of small molecules on Ru, Rh, Ir and NiAl, derived from measurements (three are those of functionals that match molecular beams, one of them RPBE), the mean absolute error was 0.41 eV (46% of the mean size) in rev-vdW-DF2, 0.50 (55%) in r²SCAN+rVV10, 0.35 (39%) in optB88-vdW and 0.16 (18%) in RPBE. On average rev-vdW-DF2 put the 7 from the gas 0.56 eV (77%) too low, the 5 splittings on the surface 0.29 eV (31%) too low and the 3 recombinations 0.28 eV (22%) too high. In rev-vdW-DF2, 29 differences between them of over 0.2 eV (0.87 on average) were 58% off, and 86% had the right sign. So rev-vdW-DF2 missed our pass mark (0.2 eV and 25%, with differences under 50% off and 85% right in sign). RPBE met it. Trends between faces are barely tested. No measured case had a halogen, a precursor or a large ligand, or was on Mo or a silicide.", "In all 26 whole reactions that were checked against tabulated enthalpies (of metal halides, carbonyls and RuO₄), all four methods put the way from the gaseous precursor to the film too far uphill, by a mean 1.6 to 1.9 eV a molecule (47% to 57% of the mean size). Their spread doesn't show this error, and how it's shared among the steps is unknown.", "A random 162 steps were searched again on PET-MAD alone, about three times as hard and from another seed. In rev-vdW-DF2 its top was over 0.1 eV lower (about 14% of a typical barrier) in 24, and that much higher in 11. Only 10 of the lower ones were converged saddles that lead to the products, and those were at most 0.5 eV lower.", "As a test of the program alone, VASP made r²SCAN+rVV10 single points on the same structures for 1099 steps of smaller fragments without spin. Its barriers differed from our DFT code's by a mean 0.004 eV (0.6% of their mean size), and by at most 0.03."], "outcome": "The top is a saddle that was converged on DFT's forces, with a negative curvature along its mode. DFT relaxations from its two sides gave the structures before and after it. Those could stop at 0.05 eV/Å, so either may be a shelf and no true minimum.", "top_above_the_reactants_eV": {"rev-vdW-DF2": 0.64, "r²SCAN+rVV10": 0.72, "optB88-vdW": 0.68, "RPBE": 0.9, "range": "0.26 eV, 35% of their mean size (0.08 eV without RPBE)"}, "reaction_energy_eV": {"rev-vdW-DF2": -0.76, "r²SCAN+rVV10": -0.66, "optB88-vdW": -0.73, "RPBE": -0.73, "range": "0.10 eV, 14% of their mean size (0.10 eV without RPBE)", "signs": "agree"}, "rates": {"about": "By transition-state theory, at kT/h over the highest in free energy of the top and the two sides, with no tunnelling, diffusion or count of equivalent paths. Where two fragments meet, a constant is per site, and is to be multiplied by both coverages. The adsorbate's atoms vibrate harmonically on a rigid slab, with imaginary modes and those under 50 cm⁻¹ raised to that, which understates the entropy of what is loosely bound.", "°C": [200, 300, 400], "forward": {"rev-vdW-DF2_zero_point_change_to_the_top_eV": 0.04, "rev-vdW-DF2_prefactor_over_the_top_at_300_°C_per_s": "1.4e+12", "log10_rate_constant_per_s": {"rev-vdW-DF2": [4.9, 6.2, 7.0], "r²SCAN+rVV10": [4.1, 5.5, 6.5], "optB88-vdW": [4.5, 5.8, 6.8], "RPBE": [2.1, 3.8, 5.1], "range": [2.8, 2.4, 1.9], "range_without_RPBE": [0.8, 0.7, 0.5]}}, "backward": {"rev-vdW-DF2_zero_point_change_to_the_top_eV": -0.07, "rev-vdW-DF2_prefactor_over_the_top_at_300_°C_per_s": "3.4e+09", "log10_rate_constant_per_s": {"rev-vdW-DF2": [-4.6, -2.2, -0.6], "r²SCAN+rVV10": [-4.4, -2.0, -0.4], "optB88-vdW": [-4.7, -2.3, -0.6], "RPBE": [-7.1, -4.3, -2.3], "range": [2.7, 2.3, 1.9], "range_without_RPBE": [0.3, 0.3, 0.2]}}}, "in_rev-vdW-DF2": {"apart": {"Zr(CH3)Cp2Cl*": "Cl to 1 Al", "H*": "H to 2 Al", "ZrCp2Cl*": "Zr to 1 Al; Cl to 1 Al", "CH4*": "no bond to the slab"}, "along_the_path": {"before": {"eV_against_the_top_on_the_structures_mesh": -0.89, "parting_Zr1–C2_Å": 2.34, "forming_C2–H27_Å": 2.49, "bonded": "Cl to 1 Al; H to 1 Al"}, "top": {"eV_against_the_top_on_the_structures_mesh": 0.0, "parting_Zr1–C2_Å": 2.51, "forming_C2–H27_Å": 1.43, "bonded": "Zr to 1 Al; Cl to 1 Al; H to 1 Al"}, "after": {"eV_against_the_top_on_the_structures_mesh": -1.43, "parting_Zr1–C2_Å": 5.63, "forming_C2–H27_Å": 1.1, "bonded": "Zr to 2 Al; Cl to 1 Al"}}, "at_the_top": {"bonds_to_the_slab_Å": {"Zr1–Al(s)": [3.31], "Cl26–Al(s)": [2.3], "H27–Al(s)": [1.99]}, "own_bonds_Å": {"Zr1–C2": 2.51, "Zr1–C6": 2.48, "Zr1–C8": 2.5, "C6–C8": 1.43, "Zr1–C10": 2.55, "C8–C10": 1.42, "Zr1–C12": 2.55, "C10–C12": 1.41, "Zr1–C14": 2.51, "C6–C14": 1.42, "C12–C14": 1.43, "Zr1–C16": 2.54, "Zr1–C18": 2.55, "C16–C18": 1.41, "Zr1–C20": 2.53, "C18–C20": 1.42, "Zr1–C22": 2.53, "C20–C22": 1.42, "Zr1–C24": 2.52, "C16–C24": 1.43, "C22–C24": 1.42, "Zr1–Cl26": 2.68, "Zr1–H27": 1.97}, "bader_charge_e": -0.55, "bader_charges_e": {"Zr1": 1.84, "C2": -0.28, "C6": -0.15, "C8": -0.16, "C10": -0.12, "C12": -0.14, "C14": -0.15, "C16": -0.15, "C18": -0.13, "C20": -0.15, "C22": -0.14, "C24": -0.14, "Cl26": -0.82}, "work_function_eV": {"clean": 4.21, "with_it": 3.61}, "largest_move_of_a_slab_atom_Å": 0.24, "wavenumbers_cm-1": "1019i 31 36 38 47 52 57 68 132 142 158 182 225 234 242 261 266 276 283 317 336 342 382 526 598 602 603 606 770 788 796 799 805 809 812 830 831 833 835 884 892 899 908 991 1002 1003 1011 1013 1051 1054 1056 1058 1123 1126 1168 1247 1249 1358 1360 1362 1365 1405 1417 1422 1424 1432 1435 1587 2913 2994 3018 3109 3111 3124 3128 3135 3139 3144 3146 3157 3159", "structure_Å": "Zr1 0.00 0.00 3.50; C2 -2.34 0.67 2.88; H3 -2.62 0.60 3.94; H4 -2.51 1.72 2.57; H5 -3.01 0.02 2.30; C6 0.43 1.49 5.43; H7 0.25 1.12 6.44; C8 1.66 1.41 4.71; H9 2.58 0.94 5.05; C10 1.48 2.08 3.47; H11 2.22 2.17 2.68; C12 0.15 2.54 3.41; H13 -0.30 3.07 2.56; C14 -0.50 2.19 4.62; H15 -1.53 2.43 4.89; C16 -0.14 -2.52 3.28; H17 0.20 -2.97 2.34; C18 -1.45 -2.10 3.56; H19 -2.30 -2.16 2.89; C20 -1.46 -1.54 4.87; H21 -2.32 -1.13 5.39; C22 -0.14 -1.65 5.40; H23 0.17 -1.34 6.39; C24 0.68 -2.25 4.41; H25 1.74 -2.46 4.50; Cl26 2.32 -0.68 2.33; H27 -1.23 0.42 2.02; Al(s) -0.34 0.43 0.23; Al(s) 2.21 -1.08 0.07"}}, "notes": ["Whatever has over nine atoms other than H is in a wider cell than the rest. Each energy is taken against its own cell's clean slab."], "notes_on_the_results": {"doubts": ["The minimum just before the top, with the reactants side by side, lies 0.25 eV below them apart, so the barrier from there is that much higher."]}, "run_times": ["a search for a fragment's poses with the learned potential PET-MAD (166 atoms): 1,414 s on 16 vCPUs (Intel Xeon).", "a search for a step's saddles with the learned potential PET-MAD (167 atoms): 7,474 s on 16 vCPUs (AMD EPYC).", "rev-vdW-DF2 search for a saddle and its ends in our DFT code, with the learned potential PET-MAD choosing the steps, 2 runs (167 atoms): 1,697 to 2,260 s each on 16 vCPUs (AMD EPYC).", "rev-vdW-DF2 relaxation of a slab in our DFT code (140 atoms): 65 s on 16 vCPUs (AMD EPYC).", "rev-vdW-DF2 single point on a slab in our DFT code, with a search for lower electronic states, 3 runs (140 to 167 atoms): 97 to 954 s each on 16 vCPUs (Intel Xeon).", "r²SCAN+rVV10 single point on a slab in our DFT code, with a search for lower electronic states, 2 runs (140 to 167 atoms): 175 to 296 s each on 16 vCPUs (AMD EPYC, Intel Xeon).", "optB88-vdW single point on a slab in our DFT code, with a search for lower electronic states, 2 runs (140 to 167 atoms): 56 to 97 s each on 16 vCPUs (AMD EPYC).", "RPBE single point on a slab in our DFT code, with a search for lower electronic states, 2 runs (140 to 167 atoms): 41 to 100 s each on 16 vCPUs (AMD EPYC, Intel Xeon).", "searches for saddles and their ends with a learned potential, and not DFT (167 atoms): 20 s on one shared H100.", "rev-vdW-DF2 force constants of an adsorbate by finite differences in our DFT code, 5 runs (167 atoms): 1,287 to 2,845 s each on 16 vCPUs (AMD EPYC, Intel Xeon)."]}